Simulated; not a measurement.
{"title": "Co-reactant's ligand exchange, on β-Si₃N₄(0001) with 6.0 NH₂ and 6.0 NH per nm²: first GaMe₃ binds at N–H and loses Me as CH₄; then NH₃ replaces the grafted group's Me with NH₂, releasing CH₄; and in this step NH₃ replaces the grafted group's Me with NH₂, releasing CH₄", "sort": "co-reactant's ligand exchange", "process": "Steps of this sort occur in a co-reactant's half-cycle of atomic layer deposition. These molecules and this surface are one of many combinations that were calculated for comparison, and need not be a working process.", "equation": "N–GaMe(NH₂)* + NH₃ → N–Ga(NH₂)₂* + CH₄", "notation": "A star marks what is bound to the surface. The atoms before a grafted atom count the surface's hydrogens that its ligands have taken, and it may be bonded to more. Me is methyl.", "surface": "β-Si₃N₄(0001) with 6.0 NH₂ and 6.0 NH per nm², carrying the product of N–H* + GaMe₃ → N–GaMe₂* + CH₄, and then of N–GaMe₂* + NH₃ → N–GaMe(NH₂)* + CH₄. Its Ga atom is bonded to one N and one NH₂ of the face's own", "molecules": ["GaMe₃, trimethylgallium (TMGa)", "NH₃, ammonia", "CH₄, methane"], "series": [{"series": "on β-Si₃N₄(0001) with 6.0 NH₂ and 6.0 NH per nm²: first MMe₃ binds at N–H and loses Me as CH₄; then NH₃ replaces the grafted group's Me with NH₂, releasing CH₄; and in this step NH₃ replaces the grafted group's Me with NH₂, releasing CH₄", "what_changes": "the central atom M", "here": "Ga"}, {"series": "on β-Si₃N₄(0001) with 6.0 NH₂ and 6.0 NH per nm²: NH₃ replaces one Me of grafted GaMe₃ after another", "what_changes": "the number of ligands already replaced", "here": 1}], "method": {"slab": "The slab was cut from the bulk crystal, with five atomic planes. Its lowest layers are held at the bulk's places, and their cut bonds are capped with H. Its top was annealed with the learned potential PET-MAD-S 1.6, and r²SCAN+rVV10 then chose among several forms. The cell has r²SCAN+rVV10's own lattice constants. The crystal's own narrow channels run straight through the slab, to its held back. For this record DFT relaxed all but the 60 held atoms of the slab's 166 (GaSi₄₅CH₄₉N₇₀), in a periodic cell of 13.16 by 13.16 Å at 120° (1.50 nm²) that is 25 Å high. Any DFT that went into making the slab beforehand, as for its lattice constants, was done in our DFT code, another plane-wave PAW code.", "dft": "Plane-wave PAW DFT in VASP 6.6.1, with a cutoff of 500 eV, the Γ point alone, Gaussian smearing of 0.01 eV and a dipole correction. Each gas is one molecule in a box, at the same cutoff. The PAW datasets are VASP's C_GW_new, Ga_d, H_GW, N_GW_new and Si, whose projectors are applied in real space on slabs. Structures were converged on r²SCAN+rVV10's own forces, to 0.03 eV/Å unless a doubt says otherwise, by our optimiser, in which a learned potential only chooses the next point. Each energy is then a single point from a fresh start, with its total moment held at a whole number. Where a closed shell on a slab had orbitals that polarise easily, or a narrow gap, a start with opposed moments was tried too, and a triplet if that won, if the gap was narrow or, in r²SCAN+rVV10, if one atom had filled and empty levels close together. A molecule with a small gap was tried at other total moments. Other methods began from r²SCAN+rVV10's moments, and on a slab kept an open shell's total. The lowest state is given, and that search can miss a lower one. The values in HSE06-D3(BJ), rev-vdW-DF2 and RPBE are such single points on r²SCAN+rVV10's structures, and not those methods' own minima or saddles. RPBE has no dispersion term, so can put a state that dispersion binds, as it does a large adsorbed molecule, far too high. Short launches in RPBE start each run, seed its spins, and print the charges of r²SCAN+rVV10's orbitals, which they then hold still. Their energies and forces, of which VASP can warn, aren't used.", "search": "Paths were searched with the potential PET-MAD (PET-MAD-S 1.6, learned from r²SCAN without spin), with D3(BJ) added. From 4 choices of reacting atoms it relaxed 301 poses with the bonds half made, tried to climb from 40 of them to saddles, and drove the bonds from 20 other starts, and found 37 paths, repeats included. The choices were of these sorts: at the grafted Ga, with the molecule's hydrogen going straight to the Me; at the grafted Ga, with the molecule's proton passed on by an NH₂ bonded to one Si; at the grafted Ga, with the molecule's proton passed on by an NH₂ bonded to one Ga and one Si. A second learned potential made 166 further searches for saddles and relaxed 200 poses of the adsorbed gas. 9 of the lowest paths were then tried in DFT. The record gives one that runs downhill from the gas if there is one, and otherwise the lowest, preferring those without side reactions. Each saddle has a negative curvature in DFT, and was followed down on both sides. A lower path, or another reaction altogether, may exist. Any barrier between the gas and the path's start wasn't searched for in DFT.", "clusters": "A value “on a cluster” is the slab's in HSE06-D3(BJ), plus the named method's less HSE06-D3(BJ)'s on CH20GaN5Si2, which is cut from each structure around the reacting atoms, with H on its 8 cut bonds. A gas is its own cluster. Those runs are PySCF's, all-electron and scalar-relativistic (X2C), with density fitting and no counterpoise correction. The functionals are in x2c-TZVPPall with added diffuse functions, and the VV10 and rVV10 terms are evaluated on densities that were converged without them. CCSD(T) is on restricted Hartree–Fock orbitals in x2c-TZVPPall, with a frozen core, and without the empty natural orbitals that MP2 and HSE06 hardly fill. MP2 adds those orbitals and the step to x2c-QZVPPall with diffuse functions, without extrapolating. Whatever the cluster leaves out, such as most of a molecule's binding by dispersion, stays the hybrid's. As a test of the cut, the change from r²SCAN+rVV10 to HSE06-D3(BJ) in the barrier differs by 0.02 eV between cluster and slab, or 1% of that value. In six other cases, ωB97M-V's values on a cluster lay a mean 0.07 eV (6%) from its values on the whole slab in our DFT code, mostly binding more, and 0.19 eV (25%) for one adsorption.", "zero_point_terms": "They are harmonic, from the vibrations of 20 atoms at and around the reacting bonds, with all the others held. Each is for r²SCAN+rVV10's own states, and needn't suit a method whose value is between others. DFT's are from central differences of 0.03 Å, which soften the turning of an X–H, so that a free H₂'s or HF's reads up to about 200i cm⁻¹. "}, "known_errors": ["This sort of step missed our check against measurements. Against 4 measured apparent activation energies, of silanes with silica's OH and of water with Al–CH₃, with zero-point terms added, r²SCAN+rVV10 was off by 0.27 eV on average (31% of their mean size), and too low in 2. On the same structures the error was 0.26 eV (30%) in HSE06-D3(BJ), 0.28 eV (33%) in rev-vdW-DF2, 0.48 eV (56%) in RPBE. Of 5 differences over 0.3 eV between those cases, r²SCAN+rVV10 had the right sign in 3, and was off by 0.45 eV (55%) on average. One reference was measured in supercritical CO₂, and one is our slope through two measured rates. No barrier of a metal precursor, or on a nitride, was checked. As a rough test of energies, one molecule's ligand exchanges in r²SCAN+rVV10 released this share of a whole cycle's measured heat, which includes the film's condensation: 72% for Al₂O₃. These checks, and any counts of repeated searches, are from calculations in our DFT code, another code. On our DFT code's structures for 81 cases, VASP's barriers and energies differed from that code's by a mean 0.016 eV in r²SCAN+rVV10 (1.4% of their mean size), by 0.009 eV or less in HSE06-D3(BJ) and RPBE (under 1%), and by 0.031 eV in rev-vdW-DF2 (3%). In the 38 quickest of 64 cases that were repeated whole, r²SCAN+rVV10's values differed by a median 0.013 eV (1%). But three of those searches ended with another path or site, and had values up to fourfold, or 1.5 eV, apart.", "In 97 random steps of this kind, searched with one potential, a second search with twice the tries found a path more than 0.1 eV lower, or one with no barrier, in 16, where barriers averaged 0.9 eV. Three slower ones hadn't ended, and neither search can find a mechanism that wasn't among its routes.", "In our DFT code, a finer k-mesh moved barriers and reaction energies by under 0.01 eV on average (under 1%), and by 0.17 eV at most.", "Energies are electronic ones, extrapolated to no smearing, with no zero-point, thermal or entropy terms and no spin–orbit coupling. They hold for this slab and coverage, and the slab's size wasn't varied for this case."], "reacting_bonds": {"site_and_mechanism": "at the grafted Ga, with the molecule's proton passed on by an NH₂ bonded to one Si", "bonds_to_form": ["Ga158–N167", "H168–N152", "H155–C159"], "bonds_to_break": ["N167–H168", "N152–H155", "Ga158–C159"]}, "outcome": "Three saddles were found on the path.", "values": [{"quantity": "barrier", "definition": "The energy of saddle 1 less that of the adsorbed complex. It's the path's largest rise from a minimum to a later saddle. The path itself starts 0.03 eV above the latter, and no barrier between those two was calculated.", "eV": {"r²SCAN+rVV10": 1.77, "CCSD(T) on a cluster": 2.02, "HSE06-D3(BJ)": 1.88, "rev-vdW-DF2": 1.72, "RPBE": 1.63, "ωB97M-V on a cluster": 1.99}, "agreement": "The slab's 3 methods with dispersion span 0.16 eV, or 9% of r²SCAN+rVV10's value.", "zero_point_term_to_add_eV": {"r²SCAN+rVV10": -0.17}}, {"quantity": "saddle's energy from the gas", "definition": "The energy of saddle 1 less that of the reactants apart. It's negative where the saddle lies below the gas's level.", "eV": {"r²SCAN+rVV10": 1.32, "CCSD(T) on a cluster": 1.6, "HSE06-D3(BJ)": 1.43, "rev-vdW-DF2": 1.28, "RPBE": 1.51, "ωB97M-V on a cluster": 1.56}, "agreement": "The slab's 3 methods with dispersion agree on the sign, and span 0.15 eV, or 11% of r²SCAN+rVV10's value. RPBE, without dispersion, has the same sign as r²SCAN+rVV10.", "zero_point_term_to_add_eV": {"r²SCAN+rVV10": -0.09}}, {"quantity": "reverse barrier", "definition": "The energy of saddle 1 less that of intermediate 3. It's the largest such rise on the way back from the path's end.", "eV": {"r²SCAN+rVV10": 2.06, "CCSD(T) on a cluster": 2.35, "HSE06-D3(BJ)": 2.11, "rev-vdW-DF2": 1.97, "RPBE": 2.07, "ωB97M-V on a cluster": 2.27}, "agreement": "The slab's 3 methods with dispersion span 0.14 eV, or 7% of r²SCAN+rVV10's value.", "zero_point_term_to_add_eV": {"r²SCAN+rVV10": -0.11}}, {"quantity": "adsorption energy", "definition": "The energy of the adsorbed complex less that of the reactants apart. It's negative where the gas binds, before it reacts. Only places near the reacting sites were searched.", "eV": {"r²SCAN+rVV10": -0.46, "CCSD(T) on a cluster": -0.42, "HSE06-D3(BJ)": -0.46, "rev-vdW-DF2": -0.43, "RPBE": -0.12, "ωB97M-V on a cluster": -0.43}, "agreement": "The slab's 3 methods with dispersion agree on the sign, and span 0.03 eV, or 7% of r²SCAN+rVV10's value. RPBE, without dispersion, has the same sign as r²SCAN+rVV10.", "zero_point_term_to_add_eV": {"r²SCAN+rVV10": 0.07}}, {"quantity": "reaction energy", "definition": "The energy of the products apart less that of the reactants apart. It's negative where the step releases energy. The surface after was relaxed from this path's end, and may not be in its lowest form.", "eV": {"r²SCAN+rVV10": -0.26, "CCSD(T) on a cluster": -0.27, "HSE06-D3(BJ)": -0.21, "rev-vdW-DF2": -0.22, "RPBE": -0.31, "ωB97M-V on a cluster": -0.22}, "agreement": "The slab's 3 methods with dispersion agree on the sign, and span 0.05 eV, or 19% of r²SCAN+rVV10's value. RPBE, without dispersion, has the same sign as r²SCAN+rVV10.", "zero_point_term_to_add_eV": {"r²SCAN+rVV10": -0.01}}, {"quantity": "reaction energy to the lowest product found", "definition": "The same equation's energy, to the lowest product of a separate search over sites and conformers, which a learned potential proposed and DFT relaxed. No path to that product was calculated. This case's series take this value. Its route or site, before it relaxed: at the grafted Ga, with the molecule's proton passed on by an NH₂ bonded to one Ga and one Si. In it N133 is bonded to H168, H139, Si86 and Ga158; Ga158 is bonded to N163, N167, N101 and N133; N167 is bonded to H170, H169 and Ga158; H168 is bonded to N133.", "eV": {"r²SCAN+rVV10": -0.53, "HSE06-D3(BJ)": -0.47, "rev-vdW-DF2": -0.49, "RPBE": -0.49}, "agreement": "The slab's 3 methods with dispersion agree on the sign, and span 0.06 eV, or 11% of r²SCAN+rVV10's value. RPBE, without dispersion, has the same sign as r²SCAN+rVV10."}, {"quantity": "reaction energy before anything leaves", "definition": "The energy of the path's end less that of the reactants apart.", "eV": {"r²SCAN+rVV10": -0.42, "CCSD(T) on a cluster": -0.42, "HSE06-D3(BJ)": -0.37, "rev-vdW-DF2": -0.36, "RPBE": -0.21, "ωB97M-V on a cluster": -0.37}, "agreement": "The slab's 3 methods with dispersion agree on the sign, and span 0.06 eV, or 14% of r²SCAN+rVV10's value. RPBE, without dispersion, has the same sign as r²SCAN+rVV10.", "zero_point_term_to_add_eV": {"r²SCAN+rVV10": 0.01}}, {"quantity": "desorption energy of what leaves", "definition": "The energy of the products apart less that of the path's end. It includes the surface's relaxation afterwards, and no barrier to it was searched for.", "eV": {"r²SCAN+rVV10": 0.16, "CCSD(T) on a cluster": 0.16, "HSE06-D3(BJ)": 0.16, "rev-vdW-DF2": 0.14, "RPBE": -0.1, "ωB97M-V on a cluster": 0.15}, "agreement": "The slab's 3 methods with dispersion agree on the sign, and span 0.02 eV, or 12% of r²SCAN+rVV10's value. RPBE, without dispersion, has the opposite sign to r²SCAN+rVV10.", "zero_point_term_to_add_eV": {"r²SCAN+rVV10": -0.02}}], "rate_constants": {"about": "log₁₀ of rates in s⁻¹ over one saddle at one site, by harmonic transition-state theory. Each takes its method's energies, and r²SCAN+rVV10's quantum vibrations of the atoms that the zero-point terms cover, with those under 50 cm⁻¹ raised to that. The spread is that of the methods with dispersion. It isn't the whole error, since tunnelling, other paths, anharmonic motion and the other atoms' entropy are left out. None is given where a barrier is too low for the theory, or from a molecule that the method binds by under 3kT. They haven't been checked against measurements, and aren't rates of growth or etching.", "tables": [{"of": "From the gas over saddle 1. It's for a free site and an ideal gas at 1 Torr, and holds while adsorbed molecules mostly desorb again. None is given where they would mostly fill the site.", "rates": [{"celsius": 100, "log10_per_second": {"r²SCAN+rVV10": -13.1, "CCSD(T) on a cluster": -16.9, "HSE06-D3(BJ)": -14.6, "rev-vdW-DF2": -12.6, "RPBE": -15.7, "ωB97M-V on a cluster": -16.4}, "spread_in_decades": 4.3}, {"celsius": 200, "log10_per_second": {"r²SCAN+rVV10": -9.5, "CCSD(T) on a cluster": -12.5, "HSE06-D3(BJ)": -10.7, "rev-vdW-DF2": -9.1, "RPBE": -11.5, "ωB97M-V on a cluster": -12.1}, "spread_in_decades": 3.4}, {"celsius": 300, "log10_per_second": {"r²SCAN+rVV10": -7.1, "CCSD(T) on a cluster": -9.6, "HSE06-D3(BJ)": -8.1, "rev-vdW-DF2": -6.8, "RPBE": -8.8, "ωB97M-V on a cluster": -9.2}, "spread_in_decades": 2.8}, {"celsius": 400, "log10_per_second": {"r²SCAN+rVV10": -5.4, "CCSD(T) on a cluster": -7.5, "HSE06-D3(BJ)": -6.2, "rev-vdW-DF2": -5.2, "RPBE": -6.8, "ωB97M-V on a cluster": -7.2}, "spread_in_decades": 2.3}]}, {"of": "From the adsorbed complex over saddle 1. The molecule can desorb instead, so this doesn't rank gases by how readily they react.", "rates": [{"celsius": 100, "log10_per_second": {"r²SCAN+rVV10": -8.7, "CCSD(T) on a cluster": -12.0, "HSE06-D3(BJ)": -10.2, "rev-vdW-DF2": -7.9, "RPBE": null, "ωB97M-V on a cluster": -11.5}, "spread_in_decades": 4.1}, {"celsius": 200, "log10_per_second": {"r²SCAN+rVV10": -4.0, "CCSD(T) on a cluster": -6.6, "HSE06-D3(BJ)": -5.2, "rev-vdW-DF2": -3.4, "RPBE": null, "ωB97M-V on a cluster": -6.3}, "spread_in_decades": 3.2}, {"celsius": 300, "log10_per_second": {"r²SCAN+rVV10": -0.9, "CCSD(T) on a cluster": -3.1, "HSE06-D3(BJ)": -1.9, "rev-vdW-DF2": -0.4, "RPBE": null, "ωB97M-V on a cluster": -2.8}, "spread_in_decades": 2.7}, {"celsius": 400, "log10_per_second": {"r²SCAN+rVV10": 1.2, "CCSD(T) on a cluster": -0.6, "HSE06-D3(BJ)": 0.4, "rev-vdW-DF2": 1.6, "RPBE": null, "ωB97M-V on a cluster": -0.4}, "spread_in_decades": 2.2}]}, {"of": "Backwards from intermediate 3 over saddle 1. The molecule can desorb instead, so this doesn't rank gases by how readily they react.", "rates": [{"celsius": 100, "log10_per_second": {"r²SCAN+rVV10": -14.5, "CCSD(T) on a cluster": -18.4, "HSE06-D3(BJ)": -15.1, "rev-vdW-DF2": -13.2, "RPBE": -14.5, "ωB97M-V on a cluster": -17.2}, "spread_in_decades": 5.2}, {"celsius": 200, "log10_per_second": {"r²SCAN+rVV10": -8.9, "CCSD(T) on a cluster": -12.0, "HSE06-D3(BJ)": -9.4, "rev-vdW-DF2": -7.9, "RPBE": -8.9, "ωB97M-V on a cluster": -11.1}, "spread_in_decades": 4.1}, {"celsius": 300, "log10_per_second": {"r²SCAN+rVV10": -5.2, "CCSD(T) on a cluster": -7.8, "HSE06-D3(BJ)": -5.7, "rev-vdW-DF2": -4.4, "RPBE": -5.3, "ωB97M-V on a cluster": -7.1}, "spread_in_decades": 3.4}, {"celsius": 400, "log10_per_second": {"r²SCAN+rVV10": -2.7, "CCSD(T) on a cluster": -4.8, "HSE06-D3(BJ)": -3.0, "rev-vdW-DF2": -2.0, "RPBE": -2.7, "ωB97M-V on a cluster": -4.2}, "spread_in_decades": 2.8}]}]}, "notes": ["Where two minima follow each other on the path, the saddle between them wasn't located. They can differ in conformation or in bonding.", "HSE06-D3(BJ)'s exact exchange is on VASP's coarser grid (PRECFOCK = Fast). "], "states": {"about": "All of these are r²SCAN+rVV10's, unless a key names another method. An atom's number is its place in the cell, and a bonded neighbour is any atom within about 1.3 times the sum of the covalent radii, which at a saddle can be a mere contact. Energies count from the surface before the step, with any arriving gas far away. An imaginary wavenumber is from DFT's curvature along a direction that the optimiser's model gave, so its size is roughly a lower limit. Stiff vibrations are the harmonic ones above 1300 cm⁻¹, of the atoms around the reacting bonds alone. A slab's gap and edges are those of the whole thin slab at its k-points, surface states and underside included, so they aren't the material's own. Where a molecule has no bound empty level, its LUMO is a state of its box. The dipole is the whole cell's, and is positive where its positive end is on top. Bader's charges are from VASP's smooth valence density, in basins that critic2 found, and in tests lay up to 0.23 e from those of our DFT code (about 6% of Si's, and 10% of H's). ", "in_order": [{"state": "the surface before the step", "is": "a minimum", "lengths_Å": {"H155–C159": 3.07, "N152–H155": 1.01, "Ga158–C159": 1.99}, "bonded_neighbours_Å": {"N152": "H155 1.01, H164 1.02, Si93 1.71", "H155": "N152 1.01", "Ga158": "N163 1.88, N101 1.94, N133 2.07, C159 1.99", "C159": "H160 1.09, H162 1.10, H161 1.10, Ga158 1.99"}, "bader_charges_e": {"N152": -1.69, "H155": 0.42, "Ga158": 1.56, "C159": -0.38}, "gap_eV": {"r²SCAN+rVV10": 3.77, "HSE06-D3(BJ)": 4.26}, "band_edges_from_the_vacuum_eV": {"r²SCAN+rVV10": {"highest_filled": -4.53, "lowest_empty": -0.76}, "HSE06-D3(BJ)": {"highest_filled": -5.14, "lowest_empty": -0.88}}, "dipole_e_Å": 0.51}, {"state": "the arriving gas", "is": "a molecule of NH₃", "lengths_Å": {"N167–H168": 1.01}, "stiff_vibrations_per_cm": [1663, 1665, 3449, 3570, 3574], "bonded_neighbours_Å": {"N167": "H169 1.01, H168 1.01, H170 1.01", "H168": "N167 1.01"}, "bader_charges_e": {"N167": -1.23, "H168": 0.41}, "homo_lumo_gap_eV": {"r²SCAN+rVV10": 6.21, "HSE06-D3(BJ)": 6.75}}, {"state": "the adsorbed complex", "is": "a minimum off the path, the lowest that was found with the gas whole, which may lie at another site", "energy_eV": -0.46, "lengths_Å": {"N167–H168": 1.02, "N167–H136": 2.04, "H169–N151": 2.27}, "bonded_neighbours_Å": {"H136": "N133 1.03", "N151": "H154 1.02, H157 1.02, Si92 1.75", "N167": "H170 1.01, H168 1.02, H169 1.02", "H168": "N167 1.02", "H169": "N167 1.02"}, "bader_charges_e": {"H136": 0.49, "N151": -1.64, "N167": -1.28, "H168": 0.4, "H169": 0.46, "sum over the atoms from the gas": 0.02}, "gap_eV": {"r²SCAN+rVV10": 3.67, "HSE06-D3(BJ)": 4.17}, "dipole_e_Å": 0.63}, {"state": "the path's start", "is": "a minimum", "energy_eV": -0.42, "lengths_Å": {"Ga158–N167": 4.46, "H168–N152": 6.59, "H155–C159": 2.91, "N167–H168": 1.02, "N152–H155": 1.02, "Ga158–C159": 1.99}}, {"state": "saddle 1", "is": "a saddle", "energy_eV": 1.32, "lengths_Å": {"Ga158–N167": 4.9, "H168–N152": 6.89, "H155–C159": 1.39, "N167–H168": 1.02, "N152–H155": 1.38, "Ga158–C159": 2.28}, "angles_deg": {"H168–N167–Ga158": 105, "C159–Ga158–N167": 76, "N167–H168–N152": 111, "H155–N152–H168": 95, "N152–H155–C159": 161, "Ga158–C159–H155": 55}, "imaginary_wavenumber_per_cm": 1399, "bonded_neighbours_Å": {"N152": "H164 1.02, Si93 1.74, Ga158 2.10", "H155": "C159 1.39, Ga158 1.87", "Ga158": "H155 1.87, N101 1.88, N163 1.88, N152 2.10, N133 2.39, C159 2.28", "C159": "H161 1.09, H162 1.09, H160 1.10, H155 1.39, Ga158 2.28", "N167": "H169 1.02, H170 1.02, H168 1.02", "H168": "N167 1.02"}, "bader_charges_e": {"N152": -1.7, "H155": 0.35, "Ga158": 1.69, "C159": -0.37, "N167": -1.27, "H168": 0.45}, "gap_eV": {"r²SCAN+rVV10": 3.5, "HSE06-D3(BJ)": 3.97}, "dipole_e_Å": 0.78}, {"state": "intermediate 1", "is": "a minimum", "energy_eV": -0.07, "lengths_Å": {"Ga158–N167": 5.73, "H168–N152": 6.45, "H155–C159": 1.09, "N167–H168": 1.02, "N152–H155": 3.03, "Ga158–C159": 3.73}, "other_bonds_since_the_reactants": "N152–Ga158 formed, and N133–Ga158 parted"}, {"state": "intermediate 2", "is": "a minimum", "energy_eV": -0.29, "lengths_Å": {"Ga158–N167": 3.89, "H168–N152": 5.32, "H155–C159": 1.09, "N167–H168": 1.02, "N152–H155": 2.79, "Ga158–C159": 3.81}, "other_bonds_since_the_reactants": "N142–Ga158 and N152–Ga158 formed, and N133–Ga158 parted"}, {"state": "saddle 2", "is": "a saddle", "energy_eV": 0.01, "lengths_Å": {"Ga158–N167": 3.26, "H168–N152": 4.51, "H155–C159": 1.09, "N167–H168": 1.02, "N152–H155": 2.83, "Ga158–C159": 4.3}, "angles_deg": {"H168–N167–Ga158": 65, "C159–Ga158–N167": 56, "N167–H168–N152": 82, "H155–N152–H168": 63, "N152–H155–C159": 173, "Ga158–C159–H155": 21}, "bonded_neighbours_Å": {"N152": "H164 1.01, Si93 1.72, Ga158 1.83", "H155": "C159 1.09", "Ga158": "N152 1.83, N163 1.84, N101 1.84", "C159": "H161 1.09, H160 1.09, H162 1.09, H155 1.09", "N167": "H169 1.01, H170 1.02, H168 1.02", "H168": "N167 1.02"}, "bader_charges_e": {"N152": -1.74, "H155": -0.04, "Ga158": 1.62, "C159": 0.09, "N167": -1.28, "H168": 0.45}, "gap_eV": {"r²SCAN+rVV10": 3.39, "HSE06-D3(BJ)": 3.92}, "dipole_e_Å": 0.78, "other_bonds_since_the_reactants": "N152–Ga158 formed, and N133–Ga158 parted"}, {"state": "intermediate 3", "is": "a minimum", "energy_eV": -0.75, "lengths_Å": {"Ga158–N167": 2.05, "H168–N152": 3.93, "H155–C159": 1.09, "N167–H168": 1.01, "N152–H155": 2.57, "Ga158–C159": 4.45}, "bonded_neighbours_Å": {"N152": "H164 1.02, Si93 1.71, Ga158 1.88", "H155": "C159 1.09", "Ga158": "N152 1.88, N101 1.90, N163 1.90, N167 2.05", "C159": "H162 1.09, H161 1.09, H160 1.09, H155 1.09", "N167": "H168 1.01, H169 1.02, H170 1.06, Ga158 2.05", "H168": "N167 1.01"}, "bader_charges_e": {"N152": -1.75, "H155": 0.06, "Ga158": 1.71, "C159": -0.03, "N167": -1.36, "H168": 0.44}, "gap_eV": {"r²SCAN+rVV10": 3.33, "HSE06-D3(BJ)": 3.76}, "dipole_e_Å": 0.96, "other_bonds_since_the_reactants": "N152–Ga158 formed, and N133–Ga158 parted"}, {"state": "intermediate 4", "is": "a minimum", "energy_eV": -0.6, "lengths_Å": {"Ga158–N167": 2.1, "H168–N152": 2.9, "H155–C159": 1.09, "N167–H168": 1.02, "N152–H155": 5.13, "Ga158–C159": 6.2}, "other_bonds_since_the_reactants": "N152–Ga158 formed, and N133–Ga158 parted"}, {"state": "saddle 3", "is": "a saddle", "energy_eV": 0.27, "lengths_Å": {"Ga158–N167": 2.0, "H168–N152": 1.28, "H155–C159": 1.09, "N167–H168": 1.35, "N152–H155": 4.87, "Ga158–C159": 6.27}, "angles_deg": {"H168–N167–Ga158": 70, "C159–Ga158–N167": 28, "N167–H168–N152": 140, "H155–N152–H168": 51, "N152–H155–C159": 101, "Ga158–C159–H155": 77}, "imaginary_wavenumber_per_cm": 1252, "bonded_neighbours_Å": {"N152": "H164 1.01, H168 1.28, Si93 1.74, Ga158 1.97", "H155": "C159 1.09", "Ga158": "N163 1.87, N101 1.87, N152 1.97, N167 2.00, H168 2.00", "C159": "H155 1.09, H161 1.09, H162 1.09, H160 1.09", "N167": "H170 1.01, H169 1.02, H168 1.35, Ga158 2.00", "H168": "N152 1.28, N167 1.35, Ga158 2.00"}, "bader_charges_e": {"N152": -1.71, "H155": 0.03, "Ga158": 1.69, "C159": 0.04, "N167": -1.39, "H168": 0.49}, "gap_eV": {"r²SCAN+rVV10": 3.53, "HSE06-D3(BJ)": 4.03}, "dipole_e_Å": 0.69, "other_bonds_since_the_reactants": "N152–Ga158 formed, and N133–Ga158 parted"}, {"state": "the path's end", "is": "a minimum", "energy_eV": -0.42, "lengths_Å": {"Ga158–N167": 1.88, "H168–N152": 1.02, "H155–C159": 1.09, "N167–H168": 2.66, "N152–H155": 4.79, "Ga158–C159": 6.38}, "bonded_neighbours_Å": {"N152": "H164 1.02, H168 1.02, Si93 1.79, Ga158 2.03", "H155": "C159 1.09", "Ga158": "N163 1.87, N167 1.88, N101 1.90, N152 2.03", "C159": "H155 1.09, H161 1.09, H160 1.09, H162 1.09", "N167": "H169 1.01, H170 1.01, Ga158 1.88", "H168": "N152 1.02"}, "bader_charges_e": {"N152": -1.59, "H155": 0.03, "Ga158": 1.69, "C159": 0.0, "N167": -1.4, "H168": 0.46}, "gap_eV": {"r²SCAN+rVV10": 3.66, "HSE06-D3(BJ)": 4.19}, "dipole_e_Å": 0.46, "other_bonds_since_the_reactants": "N152–Ga158 formed, and N133–Ga158 parted"}, {"state": "the surface after the step", "is": "a minimum", "lengths_Å": {"Ga158–N167": 1.88, "H168–N152": 1.02, "N167–H168": 2.66}, "bonded_neighbours_Å": {"N152": "H164 1.02, H168 1.02, Si93 1.79, Ga158 2.03", "Ga158": "N163 1.87, N167 1.88, N101 1.90, N152 2.03", "N167": "H169 1.01, H170 1.01, Ga158 1.88", "H168": "N152 1.02"}, "bader_charges_e": {"N152": -1.59, "Ga158": 1.69, "N167": -1.4, "H168": 0.46}, "gap_eV": {"r²SCAN+rVV10": 3.67, "HSE06-D3(BJ)": 4.2}, "band_edges_from_the_vacuum_eV": {"r²SCAN+rVV10": {"highest_filled": -4.57, "lowest_empty": -0.89}, "HSE06-D3(BJ)": {"highest_filled": -5.18, "lowest_empty": -0.98}}, "dipole_e_Å": 0.48, "other_bonds_since_the_reactants": "N152–Ga158 formed, and N133–Ga158 parted"}, {"state": "the leaving gas", "is": "a molecule of CH₄", "lengths_Å": {"H155–C159": 1.09}, "bonded_neighbours_Å": {"H155": "C159 1.09", "C159": "H155 1.09, H162 1.09, H160 1.09, H161 1.09"}, "bader_charges_e": {"H155": 0.0, "C159": 0.06}, "homo_lumo_gap_eV": {"r²SCAN+rVV10": 9.67, "HSE06-D3(BJ)": 10.15}}]}, "structures": {"about": "Positions in Å of the reacting groups and the atoms that hold them, with the vacuum along +z. The slab is periodic in its plane, so two bonded atoms may be printed a cell apart. The minima and saddles are r²SCAN+rVV10's.", "the path's start": "Si93 7.74 8.98 13.02; N101 4.52 10.02 13.03; N133 2.01 8.98 14.42; N152 6.82 9.06 14.50; H155 6.48 10.00 14.68; Ga158 4.06 9.19 14.73; C159 4.15 10.27 16.40; H160 3.29 10.95 16.50; H161 5.06 10.86 16.52; H162 4.09 9.56 17.24; N163 4.31 7.35 15.19; H164 7.38 8.77 15.30; N167 0.08 10.24 16.45; H168 -0.19 11.02 15.85; H169 -0.78 9.79 16.75; H170 0.50 10.64 17.28", "saddle 1": "Si93 7.68 8.96 13.05; N101 4.56 10.06 12.96; N133 2.17 9.05 14.44; N152 6.66 8.90 14.45; H155 6.06 9.79 15.32; Ga158 4.56 9.01 14.51; C159 5.20 10.30 16.28; H160 4.12 10.47 16.37; H161 5.66 11.28 16.36; H162 5.48 9.68 17.15; N163 4.24 7.39 15.43; H164 7.06 8.22 15.10; N167 0.34 10.36 16.60; H168 -0.10 10.98 15.92; H169 -0.38 9.72 16.93; H170 0.59 10.93 17.40", "saddle 2": "Si93 7.74 8.97 13.04; N101 4.52 10.00 12.96; N133 1.77 8.95 14.50; N152 6.81 8.96 14.49; H155 6.74 11.04 16.40; Ga158 4.98 9.03 14.46; C159 6.83 11.79 17.19; H160 6.28 11.45 18.07; H161 6.42 12.73 16.85; H162 7.88 11.92 17.45; N163 4.22 7.77 15.55; H164 7.23 8.37 15.19; N167 3.37 10.68 16.76; H168 2.78 10.12 16.15; H169 3.76 10.05 17.46; H170 2.77 11.33 17.26", "saddle 3": "Si93 7.80 8.90 13.00; N101 4.65 10.11 13.03; N133 1.70 9.01 14.54; N152 6.97 8.84 14.52; H155 10.99 11.36 15.61; Ga158 5.19 9.64 14.76; C159 10.87 11.47 16.69; H160 11.02 12.52 16.97; H161 11.61 10.86 17.19; H162 9.87 11.16 16.98; N163 4.17 8.74 16.05; H164 7.14 7.96 15.00; N167 6.38 10.83 15.84; H168 7.10 9.81 15.33; H169 6.71 11.73 15.48; H170 6.19 10.93 16.83", "the path's end": "Si93 7.81 8.94 12.96; N101 4.62 10.06 13.04; N133 1.64 9.00 14.55; N152 6.96 9.01 14.54; H155 10.93 11.40 15.74; Ga158 4.96 9.30 14.75; C159 10.70 11.19 16.78; H160 10.78 12.11 17.37; H161 11.41 10.45 17.17; H162 9.69 10.79 16.86; N163 4.21 7.67 15.28; H164 7.17 8.18 15.09; N167 5.04 10.27 16.36; H168 7.32 9.79 15.08; H169 5.22 11.26 16.30; H170 4.23 10.15 16.95"}, "run_times": ["search for the lowest product with the learned potential PET-MAD and D3(BJ), 3 runs (170 to 172 atoms): 854 to 1,481 s each on 16 vCPUs (AMD EPYC).", "first guesses at the step's saddles with the learned potential PET-MAD and D3(BJ), 3 runs (170 to 172 atoms): 449 to 1,197 s each on 16 vCPUs (AMD EPYC, Intel Xeon).", "relaxations with a learned potential, and not DFT, 4 runs (165 to 170 atoms): 43 to 54 s each on one shared H100.", "checks of the proposed structures with the learned potential PET-MAD and D3(BJ), 4 runs (170 to 172 atoms): 75 to 1,750 s each on 8 vCPUs (AMD EPYC, Intel Xeon).", "search for the step's paths with the learned potential PET-MAD and D3(BJ) (170 atoms): 14,938 s on 16 vCPUs (Intel Xeon).", "searches for saddles and their ends with a learned potential, and not DFT, 3 runs (170 atoms): 26 to 550 s each on one shared H100.", "single points of a molecule or a capped cluster in HSE06-D3(BJ), ωB97M-V, r²SCAN+rVV10, in a triple-zeta basis, in PySCF, 10 runs (4 to 29 atoms): 7 to 321 s each on 8 vCPUs (AMD EPYC, Intel Xeon).", "CCSD(T) of a molecule or a capped cluster in a triple-zeta basis, with MP2 in a quadruple-zeta one, in PySCF, 8 runs (24 to 29 atoms): 612 to 2,451 s each on 16 vCPUs (AMD EPYC, Intel Xeon).", "CCSD(T) of a molecule or a capped cluster in a triple-zeta basis, with MP2 in a quadruple-zeta one, in PySCF, 2 runs (4 to 5 atoms): 7 to 12 s each on 8 vCPUs (AMD EPYC, Intel Xeon)."]}